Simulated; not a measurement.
{"material": "amorphous Al₀.₈B₀.₂O₁.₀₉N₀.₂₇ on GaN", "family": "amorphous insulators on GaN and silicon carbide", "design": {"channel": "GaN", "host": "Al", "guest": "B", "share": 0.2, "nitrogen": 0.2}, "what": "one periodic stack of amorphous Al₀.₈B₀.₂O₁.₀₉N₀.₂₇ and GaN(0001), with two interfaces", "formula": "Al48Ga120B12H18N138O72", "method": "Quenched from the melt with the learned potential PET-MAD, and partly relaxed in r²SCAN with the channel's inner planes held. The barriers use this stack's line-up, HSE06 edges for the channel, and dielectric-dependent PBE0 edges for the vibrating glass. The channel is two mirrored halves, whose backs are capped with hydrogen and face each other across a gap.", "check_against_measurements": {"summary": "Barriers for holes were compared with 18 photoemission values from three groups, mostly of simple oxides on GaN. A change of insulator within one group's values was 0.63 eV off, against 1.03 eV for predicting no change, but among the metal oxides alone it was hardly better than predicting no change. Barriers for electrons failed the same check (1.6 eV off, no better than no change), and oxynitrides, the interface's own dipole and the other properties are unchecked.", "properties": {"barrier for holes": {"bar": "missed, with an error in a change of 0.63 eV, where 0.5 was allowed and predicting no change gives 1.03", "least_change_taken_as_resolved": "0.65 eV"}}, "failed": {"barrier for electrons": "an error in a change of 1.63 eV, against a bar of 0.50 and 1.60 for predicting no change"}}, "known_limit": "Against 12 measured cases on GaN and SiC, ten of this method's conduction edges were within about 0.8 eV, as often high as low. MgO's was about 3 eV too low, and that of an oxide of Al and Ti 1.5 eV too high. So a change in the barrier for electrons between insulators was no better than predicting none.", "caveats": ["By our own rule, a cell is partly crystallised if its cations' strongest Bragg peak is over half a perfect crystal's. Glassy ones have 0.15 to 0.4 of it, and some lie between.", "The hybrid's gaps of these glasses can miss those of real films by about 2 eV either way. Silica's is 9.9 eV against a measured 8.9 (Afanas'ev and Stesmans, 2000), and MgO's barriers on GaN are 2.3 eV for holes and 0.1 for electrons, against a measured 1.2 and 2.8 (Supardan and colleagues, 2019)."], "against_photoemission": "This very pair wasn't compared. In the check's Al₂O₃ on GaN, the insulator's conduction edge over the channel's valence edge is 0.13 eV above the median of 3 series of measurements (whose values span 0.8 eV), and the barrier for holes is within 0.1 eV of the median of 2 series of measurements (whose values span 0.8 eV). Nitrogen moves the valence edge, and this design may miss by another amount.", "quench_ps": 13.8, "partly_crystallised": false, "strongest_bragg_peak_of_the_cations": 0.192, "barriers_ev": {"electrons": 3.365, "holes": -0.085}, "r2scan_gap_at_one_k_point_ev": 0.527, "largest_force_left_ev_angstrom": 0.098, "structure_from_learned_potential": {"lattice_angstrom": [[9.567, 5.524, 0.0], [-9.567, 5.524, 0.0], [0.0, 0.0, 47.52]], "sites_fractional": [["Ga", 0.0042, 0.5024, 0.5897], ["Ga", 0.1775, 0.8379, 0.5907], ["Ga", 0.0055, 0.0051, 0.5885], ["Ga", 0.1695, 0.3415, 0.5927], ["Ga", 0.3363, 0.6729, 0.5912], ["Ga", 0.3388, 0.1726, 0.5918], ["Ga", 0.5083, 0.5125, 0.5898], ["Ga", 0.67, 0.8358, 0.5863], ["Ga", 0.5098, 0.0198, 0.5893], ["Ga", 0.6783, 0.3472, 0.5899], ["Ga", 0.8467, 0.6779, 0.5896], ["Ga", 0.8323, 0.169, 0.5879], ["N", 0.1683, 0.6694, 0.5766], ["N", 0.3378, 0.0079, 0.577], ["N", 0.1733, 0.1754, 0.5789], ["N", 0.3367, 0.5049, 0.5778], ["N", 0.5049, 0.8446, 0.5776], ["N", 0.5049, 0.3411, 0.5785], ["N", 0.6774, 0.6724, 0.5756], ["N", 0.8381, 0.0029, 0.5755], ["N", 0.6742, 0.1811, 0.5747], ["N", 0.8418, 0.5099, 0.5762], ["N", 0.0127, 0.8428, 0.5765], ["N", 0.0044, 0.3363, 0.5765], ["Ga", 0.1664, 0.6669, 0.5357], ["Ga", 0.3334, 0.0009, 0.5358], ["Ga", 0.1683, 0.1687, 0.5363], ["Ga", 0.333, 0.5002, 0.5363], ["Ga", 0.4996, 0.8346, 0.5358], ["Ga", 0.5007, 0.3341, 0.5363], ["Ga", 0.6682, 0.6665, 0.5349], ["Ga", 0.8343, 0.0006, 0.5347], ["Ga", 0.6675, 0.1686, 0.5346], ["Ga", 0.8344, 0.5009, 0.5354], ["Ga", 0.0018, 0.8341, 0.5355], ["Ga", 0.0012, 0.3341, 0.5356], ["N", 0.0, 0.5, 0.5223], ["N", 0.1667, 0.8333, 0.5223], ["N", 0.0, 0.0, 0.5223], ["N", 0.1667, 0.3333, 0.5223], ["N", 0.3333, 0.6667, 0.5223], ["N", 0.3333, 0.1667, 0.5223], ["N", 0.5, 0.5, 0.5223], ["N", 0.6667, 0.8333, 0.5223], ["N", 0.5, 0.0, 0.5223], ["N", 0.6667, 0.3333, 0.5223], ["N", 0.8333, 0.6667, 0.5223], ["N", 0.8333, 0.1667, 0.5223], ["Ga", 0.0, 0.5, 0.4811], ["Ga", 0.1667, 0.8333, 0.4811], ["Ga", 0.0, 0.0, 0.4811], ["Ga", 0.1667, 0.3333, 0.4811], ["Ga", 0.3333, 0.6667, 0.4811], ["Ga", 0.3333, 0.1667, 0.4811], ["Ga", 0.5, 0.5, 0.4811], ["Ga", 0.6667, 0.8333, 0.4811], ["Ga", 0.5, 0.0, 0.4811], ["Ga", 0.6667, 0.3333, 0.4811], ["Ga", 0.8333, 0.6667, 0.4811], ["Ga", 0.8333, 0.1667, 0.4811], ["N", 0.1667, 0.6667, 0.4677], ["N", 0.3333, 1.0, 0.4677], ["N", 0.1667, 0.1667, 0.4677], ["N", 0.3333, 0.5, 0.4677], ["N", 0.5, 0.8333, 0.4677], ["N", 0.5, 0.3333, 0.4677], ["N", 0.6667, 0.6667, 0.4677], ["N", 0.8333, 1.0, 0.4677], ["N", 0.6667, 0.1667, 0.4677], ["N", 0.8333, 0.5, 0.4677], ["N", 0.0, 0.8333, 0.4677], ["N", 1.0, 0.3333, 0.4677], ["Ga", 0.1667, 0.6667, 0.4265], ["Ga", 0.3333, 1.0, 0.4265], ["Ga", 0.1667, 0.1667, 0.4265], ["Ga", 0.3333, 0.5, 0.4265], ["Ga", 0.5, 0.8333, 0.4265], ["Ga", 0.5, 0.3333, 0.4265], ["Ga", 0.6667, 0.6667, 0.4265], ["Ga", 0.8333, 1.0, 0.4265], ["Ga", 0.6667, 0.1667, 0.4265], ["Ga", 0.8333, 0.5, 0.4265], ["Ga", 0.0, 0.8333, 0.4265], ["Ga", 1.0, 0.3333, 0.4265], ["N", 0.0, 0.5, 0.413], ["N", 0.1667, 0.8333, 0.413], ["N", 0.0, 0.0, 0.413], ["N", 0.1667, 0.3333, 0.413], ["N", 0.3333, 0.6667, 0.413], ["N", 0.3333, 0.1667, 0.413], ["N", 0.5, 0.5, 0.413], ["N", 0.6667, 0.8333, 0.413], ["N", 0.5, 0.0, 0.413], ["N", 0.6667, 0.3333, 0.413], ["N", 0.8333, 0.6667, 0.413], ["N", 0.8333, 0.1667, 0.413], ["Ga", 0.0, 0.5, 0.3718], ["Ga", 0.1667, 0.8333, 0.3718], ["Ga", 0.0, 0.0, 0.3718], ["Ga", 0.1667, 0.3333, 0.3718], ["Ga", 0.3333, 0.6667, 0.3718], ["Ga", 0.3333, 0.1667, 0.3718], ["Ga", 0.5, 0.5, 0.3718], ["Ga", 0.6667, 0.8333, 0.3718], ["Ga", 0.5, 0.0, 0.3718], ["Ga", 0.6667, 0.3333, 0.3718], ["Ga", 0.8333, 0.6667, 0.3718], ["Ga", 0.8333, 0.1667, 0.3718], ["N", 0.1667, 0.6667, 0.3583], ["N", 0.3333, 1.0, 0.3583], ["N", 0.1667, 0.1667, 0.3583], ["N", 0.3333, 0.5, 0.3583], ["N", 0.5, 0.8333, 0.3583], ["N", 0.5, 0.3333, 0.3583], ["N", 0.6667, 0.6667, 0.3583], ["N", 0.8333, 1.0, 0.3583], ["N", 0.6667, 0.1667, 0.3583], ["N", 0.8333, 0.5, 0.3583], ["N", 0.0, 0.8333, 0.3583], ["N", 1.0, 0.3333, 0.3583], ["H", 0.3333, 1.0, 0.3369], ["H", 0.1667, 0.1667, 0.3369], ["H", 0.3333, 0.5, 0.3369], ["H", 0.5, 0.8333, 0.3369], ["H", 0.6667, 0.6667, 0.3369], ["H", 0.6667, 0.1667, 0.3369], ["H", 0.8333, 0.5, 0.3369], ["H", 0.0, 0.8333, 0.3369], ["H", 1.0, 0.3333, 0.3369], ["Ga", 0.9996, 0.4964, 0.9991], ["Ga", 0.1573, 0.8205, 0.9991], ["Ga", 0.0019, 0.0027, 0.0001], ["Ga", 0.1624, 0.3293, 0.0023], ["Ga", 0.3335, 0.6629, 0.0017], ["Ga", 0.3281, 0.1601, 0.0006], ["Ga", 0.4957, 0.4968, 0.0031], ["Ga", 0.6687, 0.834, 0.0018], ["Ga", 0.4972, 0.9934, 0.001], ["Ga", 0.6615, 0.328, 0.0005], ["Ga", 0.8267, 0.6594, 0.9979], ["Ga", 0.8344, 0.1732, 0.9992], ["N", 0.1657, 0.6609, 0.0134], ["N", 0.3272, 0.9905, 0.0125], ["N", 0.1675, 0.1638, 0.0149], ["N", 0.3302, 0.4974, 0.015], ["N", 0.4993, 0.8307, 0.0139], ["N", 0.4951, 0.3274, 0.0141], ["N", 0.6646, 0.6657, 0.0139], ["N", 0.8342, 0.0026, 0.0135], ["N", 0.6614, 0.1623, 0.0132], ["N", 0.8316, 0.4945, 0.0125], ["N", 0.9941, 0.829, 0.0119], ["N", 0.9984, 0.3344, 0.0146], ["Ga", 0.1661, 0.6656, 0.0547], ["Ga", 0.3322, 0.9984, 0.0544], ["Ga", 0.1669, 0.1661, 0.0554], ["Ga", 0.3327, 0.4996, 0.0556], ["Ga", 0.5001, 0.8331, 0.0553], ["Ga", 0.4994, 0.332, 0.0551], ["Ga", 0.6674, 0.667, 0.0549], ["Ga", 0.8342, 0.0012, 0.0545], ["Ga", 0.6667, 0.1663, 0.0546], ["Ga", 0.8336, 0.4996, 0.0541], ["Ga", 0.9989, 0.8327, 0.0538], ["Ga", 0.9995, 0.3338, 0.055], ["N", 0.0, 0.5, 0.0681], ["N", 0.1667, 0.8333, 0.0681], ["N", 0.0, 0.0, 0.0681], ["N", 0.1667, 0.3333, 0.0681], ["N", 0.3333, 0.6667, 0.0681], ["N", 0.3333, 0.1667, 0.0681], ["N", 0.5, 0.5, 0.0681], ["N", 0.6667, 0.8333, 0.0681], ["N", 0.5, 0.0, 0.0681], ["N", 0.6667, 0.3333, 0.0681], ["N", 0.8333, 0.6667, 0.0681], ["N", 0.8333, 0.1667, 0.0681], ["Ga", 0.0, 0.5, 0.1093], ["Ga", 0.1667, 0.8333, 0.1093], ["Ga", 0.0, 0.0, 0.1093], ["Ga", 0.1667, 0.3333, 0.1093], ["Ga", 0.3333, 0.6667, 0.1093], ["Ga", 0.3333, 0.1667, 0.1093], ["Ga", 0.5, 0.5, 0.1093], ["Ga", 0.6667, 0.8333, 0.1093], ["Ga", 0.5, 0.0, 0.1093], ["Ga", 0.6667, 0.3333, 0.1093], ["Ga", 0.8333, 0.6667, 0.1093], ["Ga", 0.8333, 0.1667, 0.1093], ["N", 0.1667, 0.6667, 0.1228], ["N", 0.3333, 1.0, 0.1228], ["N", 0.1667, 0.1667, 0.1228], ["N", 0.3333, 0.5, 0.1228], ["N", 0.5, 0.8333, 0.1228], ["N", 0.5, 0.3333, 0.1228], ["N", 0.6667, 0.6667, 0.1228], ["N", 0.8333, 1.0, 0.1228], ["N", 0.6667, 0.1667, 0.1228], ["N", 0.8333, 0.5, 0.1228], ["N", 0.0, 0.8333, 0.1228], ["N", 1.0, 0.3333, 0.1228], ["Ga", 0.1667, 0.6667, 0.164], ["Ga", 0.3333, 1.0, 0.164], ["Ga", 0.1667, 0.1667, 0.164], ["Ga", 0.3333, 0.5, 0.164], ["Ga", 0.5, 0.8333, 0.164], ["Ga", 0.5, 0.3333, 0.164], ["Ga", 0.6667, 0.6667, 0.164], ["Ga", 0.8333, 1.0, 0.164], ["Ga", 0.6667, 0.1667, 0.164], ["Ga", 0.8333, 0.5, 0.164], ["Ga", 0.0, 0.8333, 0.164], ["Ga", 1.0, 0.3333, 0.164], ["N", 0.0, 0.5, 0.1774], ["N", 0.1667, 0.8333, 0.1774], ["N", 0.0, 0.0, 0.1774], ["N", 0.1667, 0.3333, 0.1774], ["N", 0.3333, 0.6667, 0.1774], ["N", 0.3333, 0.1667, 0.1774], ["N", 0.5, 0.5, 0.1774], ["N", 0.6667, 0.8333, 0.1774], ["N", 0.5, 0.0, 0.1774], ["N", 0.6667, 0.3333, 0.1774], ["N", 0.8333, 0.6667, 0.1774], ["N", 0.8333, 0.1667, 0.1774], ["Ga", 0.0, 0.5, 0.2186], ["Ga", 0.1667, 0.8333, 0.2186], ["Ga", 0.0, 0.0, 0.2186], ["Ga", 0.1667, 0.3333, 0.2186], ["Ga", 0.3333, 0.6667, 0.2186], ["Ga", 0.3333, 0.1667, 0.2186], ["Ga", 0.5, 0.5, 0.2186], ["Ga", 0.6667, 0.8333, 0.2186], ["Ga", 0.5, 0.0, 0.2186], ["Ga", 0.6667, 0.3333, 0.2186], ["Ga", 0.8333, 0.6667, 0.2186], ["Ga", 0.8333, 0.1667, 0.2186], ["N", 0.1667, 0.6667, 0.2321], ["N", 0.3333, 1.0, 0.2321], ["N", 0.1667, 0.1667, 0.2321], ["N", 0.3333, 0.5, 0.2321], ["N", 0.5, 0.8333, 0.2321], ["N", 0.5, 0.3333, 0.2321], ["N", 0.6667, 0.6667, 0.2321], ["N", 0.8333, 1.0, 0.2321], ["N", 0.6667, 0.1667, 0.2321], ["N", 0.8333, 0.5, 0.2321], ["N", 0.0, 0.8333, 0.2321], ["N", 1.0, 0.3333, 0.2321], ["H", 0.3333, 1.0, 0.2536], ["H", 0.1667, 0.1667, 0.2536], ["H", 0.3333, 0.5, 0.2536], ["H", 0.5, 0.8333, 0.2536], ["H", 0.6667, 0.6667, 0.2536], ["H", 0.6667, 0.1667, 0.2536], ["H", 0.8333, 0.5, 0.2536], ["H", 0.0, 0.8333, 0.2536], ["H", 1.0, 0.3333, 0.2536], ["B", 0.0565, 0.6518, 0.7471], ["N", 0.0407, 0.5451, 0.7635], ["O", 0.0746, 0.3907, 0.8199], ["Al", 0.9481, 0.549, 0.7957], ["Al", 0.7325, 0.1077, 0.7642], ["B", 0.0838, 0.6478, 0.9459], ["Al", 0.9236, 0.331, 0.9359], ["O", 0.3437, 0.467, 0.8119], ["O", 0.7513, 0.9042, 0.7129], ["O", 0.0395, 0.1323, 0.7162], ["Al", 0.4822, 0.1316, 0.948], ["Al", 0.6587, 0.8831, 0.8027], ["Al", 0.6069, 0.8508, 0.688], ["N", 0.0088, 0.9663, 0.8811], ["N", 0.0762, 0.7619, 0.7331], ["O", 0.0227, 0.509, 0.8684], ["Al", 0.8737, 0.1, 0.7036], ["N", 0.3594, 0.9267, 0.8257], ["B", 0.6973, 0.0697, 0.8474], ["O", 0.87, 0.655, 0.7892], ["Al", 0.1408, 0.6834, 0.883], ["O", 0.598, 0.9723, 0.8674], ["O", 0.7033, 0.3643, 0.8658], ["B", 0.5874, 0.1537, 0.7033], ["N", 0.8045, 0.3872, 0.8088], ["N", 0.8445, 0.1856, 0.9602], ["N", 0.3419, 0.4897, 0.9122], ["O", 0.6967, 0.3922, 0.6298], ["O", 0.2336, 0.0666, 0.7311], ["O", 0.5974, 0.142, 0.7743], ["N", 0.824, 0.1938, 0.8527], ["O", 0.3461, 0.8535, 0.7482], ["O", 0.0519, 0.888, 0.8129], ["O", 0.8541, 0.1731, 0.7356], ["O", 0.8786, 0.1729, 0.7877], ["O", 0.6884, 0.826, 0.6267], ["Al", 0.9596, 0.3056, 0.6413], ["O", 0.4553, 0.3012, 0.7624], ["Al", 0.5655, 0.3891, 0.733], ["O", 0.6201, 0.1832, 0.6732], ["O", 0.9834, 0.2821, 0.9031], ["O", 0.1372, 0.1824, 0.9223], ["B", 0.1123, 0.4805, 0.7498], ["B", 0.1064, 0.2018, 0.9506], ["O", 0.3702, 0.6641, 0.9623], ["O", 0.7263, 0.6928, 0.7574], ["O", 0.6498, 0.0199, 0.8206], ["Al", 0.6248, 0.4751, 0.9495], ["O", 0.5956, 0.4508, 0.913], ["Al", 0.2396, 0.9219, 0.7471], ["O", 0.8792, 0.7392, 0.8551], ["O", 0.1671, 0.5273, 0.7243], ["N", 0.8148, 0.1405, 0.627], ["Al", 0.313, 0.8013, 0.6502], ["Al", 0.4979, 0.5732, 0.8292], ["O", 0.5382, 0.0981, 0.6253], ["Al", 0.9964, 0.9888, 0.7944], ["N", 0.2399, 0.018, 0.9041], ["B", 0.879, 0.8462, 0.869], ["O", 0.5865, 0.0358, 0.7133], ["Al", 0.7599, 0.8558, 0.7477], ["Al", 0.836, 0.9928, 0.6391], ["O", 0.1919, 0.8529, 0.6305], ["Al", 0.1378, 0.0614, 0.6999], ["O", 0.6723, 0.8708, 0.9622], ["Al", 0.6484, 0.3349, 0.8998], ["Al", 0.6323, 0.3175, 0.7804], ["O", 0.4641, 0.7525, 0.7115], ["N", 0.1389, 0.1746, 0.7842], ["N", 0.1734, 0.3325, 0.9633], ["Al", 0.4464, 0.0697, 0.8009], ["B", 0.1262, 0.9426, 0.8837], ["Al", 0.1441, 0.549, 0.8395], ["Al", 0.8296, 0.7265, 0.8199], ["B", 0.3406, 0.2444, 0.6566], ["O", 0.2206, 0.7245, 0.682], ["O", 0.9626, 0.4595, 0.6287], ["O", 0.6072, 0.304, 0.9612], ["O", 0.297, 0.0266, 0.7789], ["Al", 0.3933, 0.6314, 0.8885], ["O", 0.8139, 0.8753, 0.8096], ["O", 0.5319, 0.5723, 0.6269], ["Al", 0.1692, 0.8436, 0.8282], ["Al", 0.6398, 0.0624, 0.6502], ["B", 0.7669, 0.6024, 0.7659], ["O", 0.3645, 0.1845, 0.632], ["O", 0.7531, 0.8415, 0.8709], ["Al", 0.1669, 0.3283, 0.6701], ["Al", 0.3312, 0.4875, 0.9489], ["O", 0.1374, 0.8352, 0.8685], ["O", 0.4886, 0.9789, 0.9591], ["Al", 0.0048, 0.1714, 0.7551], ["O", 0.5276, 0.2521, 0.8135], ["O", 0.7587, 0.0092, 0.6709], ["Al", 0.5493, 0.2506, 0.6461], ["N", 0.7199, 0.4664, 0.7563], ["Al", 0.9911, 0.1204, 0.8982], ["O", 0.3183, 0.6829, 0.6279], ["Al", 0.0578, 0.733, 0.6942], ["Al", 0.4437, 0.8424, 0.8422], ["Al", 0.5046, 0.8865, 0.7381], ["O", 0.5175, 0.7949, 0.9106], ["O", 0.319, 0.1149, 0.9602], ["N", 0.0188, 0.0463, 0.9603], ["O", 0.652, 0.5541, 0.8242], ["O", 0.9795, 0.9744, 0.6283], ["Al", 0.8819, 0.2743, 0.8168], ["O", 0.1237, 0.3736, 0.7622], ["B", 0.3672, 0.1435, 0.8972], ["Al", 0.291, 0.6303, 0.7005], ["O", 0.4765, 0.3558, 0.6637], ["Al", 0.5042, 0.8257, 0.9473], ["O", 0.5922, 0.6941, 0.6688], ["O", 0.8973, 0.6913, 0.6281], ["O", 0.5624, 0.2429, 0.7165], ["O", 0.9212, 0.5834, 0.6784], ["Al", 0.0388, 0.86, 0.6445], ["N", 0.2961, 0.6841, 0.8637], ["O", 0.8176, 0.0118, 0.9137], ["O", 0.0931, 0.6561, 0.8198], ["O", 0.9845, 0.2685, 0.6765], ["N", 0.2234, 0.2025, 0.6728], ["O", 0.3869, 0.2554, 0.882], ["O", 0.4803, 0.4822, 0.9639], ["O", 0.4961, 0.1666, 0.9112], ["O", 0.9273, 0.9773, 0.7602], ["Al", 0.8645, 0.5312, 0.6451], ["O", 0.805, 0.3502, 0.9127], ["O", 0.1308, 0.3369, 0.6314], ["N", 0.0678, 0.8935, 0.6811], ["O", 0.527, 0.4956, 0.714], ["Al", 0.6699, 0.3949, 0.8318], ["O", 0.4786, 0.5576, 0.8665], ["O", 0.0142, 0.5066, 0.9575], ["Al", 0.1864, 0.353, 0.7969], ["Al", 0.4419, 0.4287, 0.8932], ["O", 0.3084, 0.4979, 0.6799], ["N", 0.64, 0.9105, 0.7648], ["Al", 0.8855, 0.3376, 0.879], ["B", 0.6018, 0.6957, 0.6399], ["O", 0.1163, 0.6592, 0.9184], ["Al", 0.4781, 0.5074, 0.6815], ["Al", 0.6744, 0.9067, 0.8916], ["O", 0.7784, 0.6097, 0.9617], ["O", 0.5241, 0.7491, 0.8238], ["Al", 0.168, 0.0439, 0.9372], ["Al", 0.2835, 0.1675, 0.7648], ["O", 0.5, 0.8941, 0.661], ["Al", 0.8333, 0.0222, 0.9506], ["O", 0.1183, 0.7646, 0.9617]]}, "structure_after_r2scan": {"lattice_angstrom": [[9.567, 5.524, 0.0], [-9.567, 5.524, 0.0], [0.0, 0.0, 47.52]], "sites_fractional": [["Ga", 0.0025, 0.5, 0.59], ["Ga", 0.1762, 0.8359, 0.5911], ["Ga", 0.0042, 0.0028, 0.589], ["Ga", 0.168, 0.3394, 0.5932], ["Ga", 0.3347, 0.6707, 0.5914], ["Ga", 0.3375, 0.1704, 0.592], ["Ga", 0.507, 0.5106, 0.5899], ["Ga", 0.669, 0.8337, 0.587], ["Ga", 0.5085, 0.0173, 0.5897], ["Ga", 0.6764, 0.3448, 0.5903], ["Ga", 0.8454, 0.6756, 0.5898], ["Ga", 0.8307, 0.1665, 0.5882], ["N", 0.1665, 0.6674, 0.5767], ["N", 0.3369, 0.006, 0.577], ["N", 0.1719, 0.1733, 0.5789], ["N", 0.3353, 0.503, 0.5778], ["N", 0.5044, 0.8428, 0.5777], ["N", 0.5038, 0.3393, 0.5784], ["N", 0.6767, 0.671, 0.5756], ["N", 0.837, 0.0007, 0.5756], ["N", 0.6729, 0.1793, 0.5749], ["N", 0.8401, 0.5075, 0.5763], ["N", 0.0114, 0.8408, 0.5765], ["N", 0.003, 0.3344, 0.5766], ["Ga", 0.1662, 0.6667, 0.536], ["Ga", 0.3333, 0.0006, 0.536], ["Ga", 0.1681, 0.1686, 0.5367], ["Ga", 0.3326, 0.5, 0.5365], ["Ga", 0.4996, 0.8346, 0.5361], ["Ga", 0.5006, 0.3339, 0.5365], ["Ga", 0.6683, 0.6666, 0.5351], ["Ga", 0.8341, 0.0003, 0.535], ["Ga", 0.6674, 0.1685, 0.5349], ["Ga", 0.8343, 0.5007, 0.5356], ["Ga", 0.0018, 0.834, 0.5357], ["Ga", 0.0011, 0.3339, 0.5359], ["N", 0.0, 0.5, 0.5223], ["N", 0.1667, 0.8333, 0.5223], ["N", 0.0, 0.0, 0.5223], ["N", 0.1667, 0.3333, 0.5223], ["N", 0.3333, 0.6667, 0.5223], ["N", 0.3333, 0.1667, 0.5223], ["N", 0.5, 0.5, 0.5223], ["N", 0.6667, 0.8333, 0.5223], ["N", 0.5, 0.0, 0.5223], ["N", 0.6667, 0.3333, 0.5223], ["N", 0.8333, 0.6667, 0.5223], ["N", 0.8333, 0.1667, 0.5223], ["Ga", 0.0, 0.5, 0.4811], ["Ga", 0.1667, 0.8333, 0.4811], ["Ga", 0.0, 0.0, 0.4811], ["Ga", 0.1667, 0.3333, 0.4811], ["Ga", 0.3333, 0.6667, 0.4811], ["Ga", 0.3333, 0.1667, 0.4811], ["Ga", 0.5, 0.5, 0.4811], ["Ga", 0.6667, 0.8333, 0.4811], ["Ga", 0.5, 0.0, 0.4811], ["Ga", 0.6667, 0.3333, 0.4811], ["Ga", 0.8333, 0.6667, 0.4811], ["Ga", 0.8333, 0.1667, 0.4811], ["N", 0.1667, 0.6667, 0.4677], ["N", 0.3333, 1.0, 0.4677], ["N", 0.1667, 0.1667, 0.4677], ["N", 0.3333, 0.5, 0.4677], ["N", 0.5, 0.8333, 0.4677], ["N", 0.5, 0.3333, 0.4677], ["N", 0.6667, 0.6667, 0.4677], ["N", 0.8333, 1.0, 0.4677], ["N", 0.6667, 0.1667, 0.4677], ["N", 0.8333, 0.5, 0.4677], ["N", 0.0, 0.8333, 0.4677], ["N", 1.0, 0.3333, 0.4677], ["Ga", 0.1667, 0.6667, 0.4265], ["Ga", 0.3333, 1.0, 0.4265], ["Ga", 0.1667, 0.1667, 0.4265], ["Ga", 0.3333, 0.5, 0.4265], ["Ga", 0.5, 0.8333, 0.4265], ["Ga", 0.5, 0.3333, 0.4265], ["Ga", 0.6667, 0.6667, 0.4265], ["Ga", 0.8333, 1.0, 0.4265], ["Ga", 0.6667, 0.1667, 0.4265], ["Ga", 0.8333, 0.5, 0.4265], ["Ga", 0.0, 0.8333, 0.4265], ["Ga", 1.0, 0.3333, 0.4265], ["N", 0.0, 0.5, 0.413], ["N", 0.1667, 0.8333, 0.413], ["N", 0.0, 0.0, 0.413], ["N", 0.1667, 0.3333, 0.413], ["N", 0.3333, 0.6667, 0.413], ["N", 0.3333, 0.1667, 0.413], ["N", 0.5, 0.5, 0.413], ["N", 0.6667, 0.8333, 0.413], ["N", 0.5, 0.0, 0.413], ["N", 0.6667, 0.3333, 0.413], ["N", 0.8333, 0.6667, 0.413], ["N", 0.8333, 0.1667, 0.413], ["Ga", 0.0, 0.5, 0.3718], ["Ga", 0.1667, 0.8333, 0.3718], ["Ga", 0.0, 0.0, 0.3718], ["Ga", 0.1667, 0.3333, 0.3718], ["Ga", 0.3333, 0.6667, 0.3718], ["Ga", 0.3333, 0.1667, 0.3718], ["Ga", 0.5, 0.5, 0.3718], ["Ga", 0.6667, 0.8333, 0.3718], ["Ga", 0.5, 0.0, 0.3718], ["Ga", 0.6667, 0.3333, 0.3718], ["Ga", 0.8333, 0.6667, 0.3718], ["Ga", 0.8333, 0.1667, 0.3718], ["N", 0.1667, 0.6667, 0.3583], ["N", 0.3333, 1.0, 0.3583], ["N", 0.1667, 0.1667, 0.3583], ["N", 0.3333, 0.5, 0.3583], ["N", 0.5, 0.8333, 0.3583], ["N", 0.5, 0.3333, 0.3583], ["N", 0.6667, 0.6667, 0.3583], ["N", 0.8333, 1.0, 0.3583], ["N", 0.6667, 0.1667, 0.3583], ["N", 0.8333, 0.5, 0.3583], ["N", 0.0, 0.8333, 0.3583], ["N", 1.0, 0.3333, 0.3583], ["H", 0.3333, 1.0, 0.3369], ["H", 0.1667, 0.1667, 0.3369], ["H", 0.3333, 0.5, 0.3369], ["H", 0.5, 0.8333, 0.3369], ["H", 0.6667, 0.6667, 0.3369], ["H", 0.6667, 0.1667, 0.3369], ["H", 0.8333, 0.5, 0.3369], ["H", 0.0, 0.8333, 0.3369], ["H", 1.0, 0.3333, 0.3369], ["Ga", 0.9971, 0.4941, 0.9987], ["Ga", 0.1551, 0.8183, 0.9988], ["Ga", 0.999, 0.0006, 0.9997], ["Ga", 0.1602, 0.3271, 0.002], ["Ga", 0.3312, 0.6606, 0.0015], ["Ga", 0.3249, 0.1581, 1.0], ["Ga", 0.4935, 0.4952, 0.0027], ["Ga", 0.6661, 0.8322, 0.0016], ["Ga", 0.495, 0.9915, 0.0007], ["Ga", 0.6584, 0.3255, 0.0001], ["Ga", 0.8241, 0.6563, 0.9977], ["Ga", 0.8323, 0.1713, 0.9989], ["N", 0.1636, 0.6588, 0.0134], ["N", 0.3253, 0.9892, 0.0124], ["N", 0.1652, 0.1615, 0.0148], ["N", 0.3284, 0.4956, 0.0151], ["N", 0.4969, 0.829, 0.014], ["N", 0.4925, 0.3256, 0.014], ["N", 0.6626, 0.6642, 0.0138], ["N", 0.8316, 0.0005, 0.0136], ["N", 0.659, 0.1604, 0.0133], ["N", 0.8294, 0.4918, 0.0126], ["N", 0.9919, 0.827, 0.0118], ["N", 0.9966, 0.333, 0.0146], ["Ga", 0.1658, 0.6653, 0.0545], ["Ga", 0.332, 0.9984, 0.0541], ["Ga", 0.1668, 0.166, 0.0551], ["Ga", 0.3325, 0.4995, 0.0554], ["Ga", 0.4998, 0.8331, 0.0551], ["Ga", 0.4989, 0.3318, 0.0549], ["Ga", 0.6672, 0.6669, 0.0547], ["Ga", 0.8339, 0.001, 0.0544], ["Ga", 0.6663, 0.1662, 0.0544], ["Ga", 0.8333, 0.4991, 0.0539], ["Ga", 0.9984, 0.8325, 0.0536], ["Ga", 0.9993, 0.3338, 0.0548], ["N", 0.0, 0.5, 0.0681], ["N", 0.1667, 0.8333, 0.0681], ["N", 0.0, 0.0, 0.0681], ["N", 0.1667, 0.3333, 0.0681], ["N", 0.3333, 0.6667, 0.0681], ["N", 0.3333, 0.1667, 0.0681], ["N", 0.5, 0.5, 0.0681], ["N", 0.6667, 0.8333, 0.0681], ["N", 0.5, 0.0, 0.0681], ["N", 0.6667, 0.3333, 0.0681], ["N", 0.8333, 0.6667, 0.0681], ["N", 0.8333, 0.1667, 0.0681], ["Ga", 0.0, 0.5, 0.1093], ["Ga", 0.1667, 0.8333, 0.1093], ["Ga", 0.0, 0.0, 0.1093], ["Ga", 0.1667, 0.3333, 0.1093], ["Ga", 0.3333, 0.6667, 0.1093], ["Ga", 0.3333, 0.1667, 0.1093], ["Ga", 0.5, 0.5, 0.1093], ["Ga", 0.6667, 0.8333, 0.1093], ["Ga", 0.5, 0.0, 0.1093], ["Ga", 0.6667, 0.3333, 0.1093], ["Ga", 0.8333, 0.6667, 0.1093], ["Ga", 0.8333, 0.1667, 0.1093], ["N", 0.1667, 0.6667, 0.1228], ["N", 0.3333, 1.0, 0.1228], ["N", 0.1667, 0.1667, 0.1228], ["N", 0.3333, 0.5, 0.1228], ["N", 0.5, 0.8333, 0.1228], ["N", 0.5, 0.3333, 0.1228], ["N", 0.6667, 0.6667, 0.1228], ["N", 0.8333, 1.0, 0.1228], ["N", 0.6667, 0.1667, 0.1228], ["N", 0.8333, 0.5, 0.1228], ["N", 0.0, 0.8333, 0.1228], ["N", 1.0, 0.3333, 0.1228], ["Ga", 0.1667, 0.6667, 0.164], ["Ga", 0.3333, 1.0, 0.164], ["Ga", 0.1667, 0.1667, 0.164], ["Ga", 0.3333, 0.5, 0.164], ["Ga", 0.5, 0.8333, 0.164], ["Ga", 0.5, 0.3333, 0.164], ["Ga", 0.6667, 0.6667, 0.164], ["Ga", 0.8333, 1.0, 0.164], ["Ga", 0.6667, 0.1667, 0.164], ["Ga", 0.8333, 0.5, 0.164], ["Ga", 0.0, 0.8333, 0.164], ["Ga", 1.0, 0.3333, 0.164], ["N", 0.0, 0.5, 0.1774], ["N", 0.1667, 0.8333, 0.1774], ["N", 0.0, 0.0, 0.1774], ["N", 0.1667, 0.3333, 0.1774], ["N", 0.3333, 0.6667, 0.1774], ["N", 0.3333, 0.1667, 0.1774], ["N", 0.5, 0.5, 0.1774], ["N", 0.6667, 0.8333, 0.1774], ["N", 0.5, 0.0, 0.1774], ["N", 0.6667, 0.3333, 0.1774], ["N", 0.8333, 0.6667, 0.1774], ["N", 0.8333, 0.1667, 0.1774], ["Ga", 0.0, 0.5, 0.2186], ["Ga", 0.1667, 0.8333, 0.2186], ["Ga", 0.0, 0.0, 0.2186], ["Ga", 0.1667, 0.3333, 0.2186], ["Ga", 0.3333, 0.6667, 0.2186], ["Ga", 0.3333, 0.1667, 0.2186], ["Ga", 0.5, 0.5, 0.2186], ["Ga", 0.6667, 0.8333, 0.2186], ["Ga", 0.5, 0.0, 0.2186], ["Ga", 0.6667, 0.3333, 0.2186], ["Ga", 0.8333, 0.6667, 0.2186], ["Ga", 0.8333, 0.1667, 0.2186], ["N", 0.1667, 0.6667, 0.2321], ["N", 0.3333, 1.0, 0.2321], ["N", 0.1667, 0.1667, 0.2321], ["N", 0.3333, 0.5, 0.2321], ["N", 0.5, 0.8333, 0.2321], ["N", 0.5, 0.3333, 0.2321], ["N", 0.6667, 0.6667, 0.2321], ["N", 0.8333, 1.0, 0.2321], ["N", 0.6667, 0.1667, 0.2321], ["N", 0.8333, 0.5, 0.2321], ["N", 0.0, 0.8333, 0.2321], ["N", 1.0, 0.3333, 0.2321], ["H", 0.3333, 1.0, 0.2536], ["H", 0.1667, 0.1667, 0.2536], ["H", 0.3333, 0.5, 0.2536], ["H", 0.5, 0.8333, 0.2536], ["H", 0.6667, 0.6667, 0.2536], ["H", 0.6667, 0.1667, 0.2536], ["H", 0.8333, 0.5, 0.2536], ["H", 0.0, 0.8333, 0.2536], ["H", 1.0, 0.3333, 0.2536], ["B", 0.0535, 0.6457, 0.7475], ["N", 0.0392, 0.5399, 0.7639], ["O", 0.0724, 0.3836, 0.8206], ["Al", 0.9433, 0.5431, 0.7956], ["Al", 0.7287, 0.1013, 0.7654], ["B", 0.0778, 0.6424, 0.9458], ["Al", 0.9159, 0.3256, 0.9354], ["O", 0.3435, 0.4591, 0.8109], ["O", 0.7471, 0.897, 0.7132], ["O", 0.0352, 0.1273, 0.7159], ["Al", 0.4728, 0.1245, 0.9478], ["Al", 0.6532, 0.8748, 0.803], ["Al", 0.603, 0.8452, 0.6885], ["N", 0.0012, 0.9608, 0.8813], ["N", 0.0712, 0.7555, 0.7335], ["O", 0.0142, 0.5034, 0.8685], ["Al", 0.867, 0.0913, 0.7047], ["N", 0.3541, 0.9214, 0.8261], ["B", 0.6929, 0.0623, 0.8474], ["O", 0.8645, 0.6481, 0.7892], ["Al", 0.1331, 0.6772, 0.8828], ["O", 0.5914, 0.9654, 0.8672], ["O", 0.7008, 0.3555, 0.866], ["B", 0.5835, 0.148, 0.7034], ["N", 0.8017, 0.3809, 0.8092], ["N", 0.8404, 0.1818, 0.9602], ["N", 0.3367, 0.4836, 0.9119], ["O", 0.6935, 0.3889, 0.6298], ["O", 0.2296, 0.0605, 0.7311], ["O", 0.5928, 0.1352, 0.7746], ["N", 0.8204, 0.1849, 0.8533], ["O", 0.3418, 0.8477, 0.7478], ["O", 0.0456, 0.8816, 0.8134], ["O", 0.8486, 0.1658, 0.7363], ["O", 0.8756, 0.1658, 0.7884], ["O", 0.6868, 0.8225, 0.6271], ["Al", 0.9566, 0.3017, 0.6417], ["O", 0.451, 0.2937, 0.7625], ["Al", 0.5616, 0.3829, 0.7335], ["O", 0.6164, 0.1783, 0.6732], ["O", 0.9745, 0.2781, 0.9031], ["O", 0.1269, 0.1777, 0.9218], ["B", 0.1081, 0.4733, 0.7502], ["B", 0.1004, 0.1988, 0.9501], ["O", 0.3659, 0.6602, 0.9624], ["O", 0.7189, 0.6847, 0.7577], ["O", 0.6466, 0.0133, 0.8206], ["Al", 0.6177, 0.4682, 0.9491], ["O", 0.5878, 0.4433, 0.9129], ["Al", 0.235, 0.9157, 0.7473], ["O", 0.8733, 0.7325, 0.8555], ["O", 0.1623, 0.5183, 0.7244], ["N", 0.812, 0.1357, 0.6272], ["Al", 0.3094, 0.7961, 0.6508], ["Al", 0.4946, 0.5661, 0.8288], ["O", 0.5371, 0.0949, 0.6254], ["Al", 0.9922, 0.9823, 0.7944], ["N", 0.2334, 0.0125, 0.9039], ["B", 0.8716, 0.839, 0.8692], ["O", 0.582, 0.029, 0.713], ["Al", 0.7553, 0.8483, 0.7482], ["Al", 0.8346, 0.9894, 0.64], ["O", 0.1894, 0.8495, 0.6306], ["Al", 0.1336, 0.0558, 0.7003], ["O", 0.667, 0.8672, 0.9623], ["Al", 0.6403, 0.3273, 0.8996], ["Al", 0.6282, 0.3114, 0.7805], ["O", 0.4598, 0.7465, 0.7116], ["N", 0.1351, 0.1673, 0.7845], ["N", 0.1708, 0.3283, 0.9632], ["Al", 0.4421, 0.0641, 0.8013], ["B", 0.1186, 0.9368, 0.8834], ["Al", 0.1365, 0.5423, 0.8397], ["Al", 0.8274, 0.7211, 0.8201], ["B", 0.3364, 0.2401, 0.6565], ["O", 0.2163, 0.7185, 0.6822], ["O", 0.9583, 0.4549, 0.6286], ["O", 0.5971, 0.2963, 0.9615], ["O", 0.2924, 0.0194, 0.7791], ["Al", 0.386, 0.6238, 0.8879], ["O", 0.8087, 0.8683, 0.8097], ["O", 0.5289, 0.5694, 0.6267], ["Al", 0.1644, 0.8379, 0.828], ["Al", 0.6358, 0.0569, 0.6508], ["B", 0.7605, 0.5943, 0.7661], ["O", 0.3623, 0.1813, 0.6317], ["O", 0.7451, 0.8321, 0.8716], ["Al", 0.1618, 0.3222, 0.6712], ["Al", 0.3267, 0.4833, 0.9483], ["O", 0.1305, 0.8293, 0.8687], ["O", 0.4819, 0.9732, 0.9593], ["Al", 0.0013, 0.1657, 0.7557], ["O", 0.5246, 0.2466, 0.8138], ["O", 0.7547, 0.0044, 0.6712], ["Al", 0.5465, 0.247, 0.6465], ["N", 0.716, 0.4593, 0.7564], ["Al", 0.9813, 0.1162, 0.8969], ["O", 0.3133, 0.6785, 0.6279], ["Al", 0.0532, 0.7276, 0.6948], ["Al", 0.4365, 0.835, 0.8421], ["Al", 0.5006, 0.8807, 0.7384], ["O", 0.5109, 0.7889, 0.9107], ["O", 0.3101, 0.109, 0.96], ["N", 0.0128, 0.0421, 0.9601], ["O", 0.6491, 0.5475, 0.8246], ["O", 0.9768, 0.9702, 0.6284], ["Al", 0.8788, 0.2679, 0.8173], ["O", 0.1185, 0.3659, 0.7625], ["B", 0.3608, 0.1371, 0.8969], ["Al", 0.286, 0.6244, 0.7011], ["O", 0.4717, 0.3515, 0.6635], ["Al", 0.4987, 0.8205, 0.9469], ["O", 0.5884, 0.6884, 0.669], ["O", 0.8958, 0.6873, 0.628], ["O", 0.5588, 0.2376, 0.7164], ["O", 0.918, 0.5783, 0.6785], ["Al", 0.0362, 0.8556, 0.645], ["N", 0.2878, 0.6766, 0.8638], ["O", 0.81, 0.0079, 0.9134], ["O", 0.0871, 0.65, 0.8199], ["O", 0.98, 0.2639, 0.6766], ["N", 0.2184, 0.1959, 0.6724], ["O", 0.3816, 0.249, 0.8816], ["O", 0.4756, 0.4784, 0.9639], ["O", 0.4891, 0.1595, 0.9112], ["O", 0.9227, 0.9714, 0.7603], ["Al", 0.8609, 0.5272, 0.6453], ["O", 0.796, 0.345, 0.9132], ["O", 0.127, 0.3323, 0.6315], ["N", 0.063, 0.8878, 0.6814], ["O", 0.5222, 0.4878, 0.7142], ["Al", 0.6672, 0.3889, 0.8318], ["O", 0.471, 0.5498, 0.866], ["O", 0.0088, 0.5015, 0.9576], ["Al", 0.1834, 0.3459, 0.7971], ["Al", 0.4352, 0.4223, 0.8926], ["O", 0.3044, 0.4931, 0.68], ["N", 0.6347, 0.9034, 0.7651], ["Al", 0.8736, 0.3324, 0.8785], ["B", 0.599, 0.6916, 0.6403], ["O", 0.1109, 0.6548, 0.9185], ["Al", 0.473, 0.5018, 0.6821], ["Al", 0.6671, 0.9003, 0.8914], ["O", 0.7712, 0.6005, 0.962], ["O", 0.5179, 0.7418, 0.824], ["Al", 0.1597, 0.0411, 0.9361], ["Al", 0.2795, 0.1609, 0.7651], ["O", 0.4961, 0.888, 0.6609], ["Al", 0.8273, 0.0183, 0.95], ["O", 0.1105, 0.7579, 0.962]]}, "definitions": "The barrier for holes is the channel's valence edge less the insulator's, and that for electrons is the insulator's conduction edge less the channel's. By our own rule, the glass's valence edge passes over one filled level for every 20 anions, which in oxides usually puts it 0.2 to 0.7 eV under the highest, and with nitrogen can put it further. Its conduction edge passes over up to as many empty levels that are spread over fewer than ten atoms.", "run_times": ["r²SCAN and HSE06 on the channel's crystal (4 atoms): 11 s on 16 vCPUs (Intel Xeon).", "melt, quench and vibrations of the glass with PET-MAD, 6 runs (130 atoms): 2,277 to 3,212 s each on 4 vCPUs (AMD EPYC).", "r²SCAN relaxation of the glass in the DFT code, 6 runs (130 atoms): 185 to 742 s each on 16 vCPUs (Intel Xeon).", "levels of the glass in the DFT code, once with HSE06 and twice with dielectric-dependent PBE0, 6 runs (130 atoms): 253 to 507 s each on 16 vCPUs (Intel Xeon).", "melt and quench of the insulator on the channel with PET-MAD, 10 runs (318 atoms): 1,314 to 1,953 s each on 16 vCPUs (AMD EPYC, Intel Xeon).", "r²SCAN relaxation of the stack in the DFT code, 10 runs (408 atoms): 375 to 2,450 s each on 16 vCPUs (Intel Xeon)."]}